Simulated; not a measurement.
{"material": "amorphous SiO₂/largely crystalline HfO₂ with an oxide layer of 75% Ac and 25% Sr", "family": "dipole layers between amorphous silica and largely crystalline hafnia", "design": {"dopant": "Ac", "codopant": "Sr", "share": 25}, "added_cations_1e14_per_cm2": {"Ac": 5.44, "Sr": 1.81}, "method": "Learned potentials made this structure. NEP89 quenched the two films, and PET-MAD relaxed them, and then, with every mass set to 25 u, melted the middle of the stack at 5000 K, held it at 3200 K for 4.5 ps, cooled it to 1400 K in 9 ps and then to 100 K, and relaxed it. r²SCAN at 500 eV (PAW, Γ point, dipole correction) then relaxed it for up to 12 steps, towards 0.12 eV/Å. Atoms tagged 0 stayed where the potentials put them, and those tagged 2 moved as one body. The undoped stacks' and crystalline oxides' values were calculated beforehand in the DFT code, with the same PAW files. A threshold shift is the vacuum step of a blank, which is the same stack with a layer of HfO₂, less this stack's.", "check_against_measurements": "This method missed its check: for six elements, differences between mean shifts were 0.32 V off, where 0.25 was allowed and predicting no change gives 0.44. That supports a large change's direction, and not its size. The other quantities are unchecked. No measured shift was compared for Ac. Measured with Sr alone, in other stacks: the most negative of five caps of unknown dose (Kirsch et al., Applied Physics Letters, 2008), whose shifts were 0.25 to 0.6 V in size (Sivasubramani et al., VLSI Symposium 2007).", "limits": "There is no silicon channel, gate metal or fixed charge, and the layer was put at the interface by hand. The potentials have no explicit long-range electrostatics. PET-MAD's energies favour large dipoles more than r²SCAN's do, so it probably exaggerates differences between layers. The slab's free faces can set its gap. The melt's height is fixed by an assumed volume for each oxide, which the added thickness mostly repeats.", "note": "This is one small glass. Its step scatters from glass to glass by 0.6 to 1.2 V, depending on the layer, so only the mean of many is a prediction. A state's shares are as the DFT code divides it among the atoms, and another division would give other shares.", "zero_of_the_shifts": "The blank only adds HfO₂ to HfO₂, which should shift nothing, yet its vacuum step lies 0.26 ± 0.05 V from that of the stack with no layer, for an unknown cause. So the zero of these shifts is unsure by about that much, and those from the blank were mostly more negative than the measured ones.", "threshold_shift_of_all_cells_V": {"mean": -0.721, "standard_error": 0.079, "cells": 128, "mean_from_the_stack_with_no_layer": -0.456}, "r2SCAN": {"vacuum_step_hafnia_less_silica_eV": 0.108, "slab_gap_eV": 3.502, "highest_filled_state_shares": {"Si": 0.0, "O": 0.91, "Hf": 0.01, "Sr": 0.01, "Ac": 0.07}, "lowest_empty_state_shares": {"Si": 0.19, "O": 0.69, "Hf": 0.0, "Sr": 0.05, "Ac": 0.06}, "threshold_shift_V": -2.191, "largest_force_left_eV_per_angstrom": 0.417, "dopants": {"Ac": {"effective_coordination_number": 4.97, "oxygen_bond_angstrom": 2.488, "share_of_its_oxygens_on_Si": 0.41, "share_of_its_oxygens_on_Hf": 0.59}, "Sr": {"effective_coordination_number": 4.71, "oxygen_bond_angstrom": 2.514, "share_of_its_oxygens_on_Si": 0.45, "share_of_its_oxygens_on_Hf": 0.45}}, "Si_O_Si_bridges": 42, "oxygens_on_one_Si": 12, "O_O_bonds": 0}, "structure_from_the_learned_potentials": {"cell_angstrom": [10.5, 10.5, 30.0], "elements": "Si Si Si O O Si O Si O O O O O Si O Si O Si O O O Si O O Si O O O O O Si Si Si O Si Si O Si O O O O Si O Si O O O O O Si Si O O O Si Si O O O Si O O Si O O O O O O O O Hf O O O Hf O O O O O O O O O O O Hf Hf O O O O Hf O Hf Hf Hf Hf Hf O O O O Hf O Hf O Hf Hf O O O O Hf O O Hf O Hf Hf Hf O O Hf Hf O Hf Hf O O O O Hf O O O O O O O O O Sr Ac Ac Ac O O O O O O Ac Ac O Ac O O O Sr O", "tags": "1000001001111010101000100000111111001100000110100011111111101111011010001222122122122221111112211121212112121222112111222112211122122121112212211111111111111111111", "positions_angstrom": [[4.697, 5.742, 12.023], [4.351, 6.326, 8.965], [2.448, 8.462, 8.116], [2.838, 4.144, 6.276], [7.627, 9.33, 5.418], [5.653, 1.527, 7.865], [4.946, 0.929, 9.18], [7.677, 0.293, 6.112], [6.146, 0.677, 6.546], [6.755, 8.324, 14.567], [8.296, 6.194, 15.433], [4.111, 6.319, 10.606], [5.958, 7.01, 16.545], [7.079, 5.138, 6.218], [6.815, 7.779, 12.047], [1.261, 4.443, 6.526], [2.351, 1.876, 8.875], [0.442, 7.311, 6.466], [10.388, 0.925, 16.387], [1.574, 8.473, 6.732], [0.241, 3.421, 5.724], [9.214, 2.897, 6.041], [8.883, 5.959, 12.412], [8.537, 1.519, 5.382], [8.112, 7.9, 6.048], [5.745, 7.101, 8.806], [7.882, 7.853, 7.669], [10.353, 6.924, 7.917], [0.26, 2.767, 10.191], [0.322, 0.386, 11.418], [0.034, 7.659, 9.401], [9.389, 10.25, 10.81], [7.521, 6.402, 11.617], [0.099, 6.535, 10.545], [7.291, 6.694, 8.658], [4.309, 4.074, 6.954], [2.436, 1.011, 16.667], [7.342, 7.436, 15.852], [3.362, 9.729, 8.464], [4.557, 2.524, 7.267], [8.149, 4.062, 5.657], [8.451, 0.153, 7.53], [8.473, 1.536, 8.399], [9.611, 8.921, 9.875], [3.317, 0.611, 9.402], [7.405, 5.312, 7.81], [1.507, 8.356, 9.433], [3.285, 7.091, 8.03], [7.002, 2.208, 8.468], [9.685, 7.836, 5.614], [1.175, 10.46, 16.798], [5.786, 8.144, 13.29], [4.945, 9.461, 12.954], [3.655, 4.542, 12.516], [8.306, 10.03, 11.924], [0.024, 6.357, 12.159], [0.272, 2.054, 11.682], [8.784, 0.992, 9.888], [0.54, 7.551, 13.054], [4.376, 4.826, 8.389], [2.165, 4.106, 11.9], [6.296, 5.291, 11.836], [2.401, 4.145, 10.302], [1.492, 3.268, 9.264], [0.984, 4.418, 8.145], [3.276, 0.308, 10.951], [2.293, 6.422, 18.116], [9.368, 2.627, 7.639], [5.307, 1.14, 16.275], [7.318, 6.586, 5.484], [1.026, 5.926, 5.888], [5.529, 4.662, 6.029], [8.576, 7.909, 18.931], [3.742, 6.351, 22.796], [6.23, 1.105, 24.555], [3.742, 9.851, 22.797], [5.651, 2.765, 20.433], [6.272, 6.352, 22.598], [1.025, 6.347, 22.619], [4.974, 4.607, 21.057], [6.229, 4.602, 24.552], [3.43, 1.097, 24.616], [7.506, 7.888, 20.7], [8.669, 8.099, 24.618], [0.984, 4.598, 24.575], [6.229, 8.108, 24.548], [8.999, 2.844, 22.804], [10.192, 1.365, 20.949], [3.494, 9.946, 20.559], [0.343, 10.006, 20.245], [2.168, 8.443, 20.182], [2.056, 0.841, 20.587], [1.189, 3.16, 18.549], [6.271, 9.858, 22.594], [2.281, 6.348, 24.198], [1.744, 2.581, 12.352], [1.146, 6.703, 20.121], [1.565, 2.908, 20.496], [10.117, 1.096, 23.098], [10.346, 2.878, 16.994], [7.522, 9.849, 24.183], [8.421, 2.794, 16.088], [1.026, 9.849, 22.618], [5.95, 2.383, 18.489], [0.278, 4.484, 15.957], [2.281, 2.847, 24.198], [8.336, 8.364, 16.827], [10.114, 4.596, 23.101], [7.498, 6.278, 18.754], [7.522, 6.349, 24.185], [2.281, 9.848, 24.199], [8.998, 9.847, 22.802], [10.263, 4.229, 20.924], [7.287, 4.203, 20.341], [6.274, 2.847, 22.596], [4.039, 1.661, 17.752], [10.284, 6.885, 18.608], [0.843, 10.038, 18.352], [7.522, 2.845, 24.184], [3.429, 8.098, 24.615], [4.86, 4.601, 23.079], [3.26, 4.726, 18.6], [6.362, 6.072, 20.41], [1.026, 2.842, 22.616], [3.745, 2.85, 22.8], [8.81, 2.874, 20.429], [6.866, 9.847, 20.547], [4.942, 8.431, 20.847], [4.859, 8.102, 23.077], [4.862, 1.101, 23.078], [6.23, 2.083, 13.102], [0.985, 8.1, 24.576], [8.668, 4.595, 24.616], [3.923, 10.32, 18.678], [10.115, 8.099, 23.1], [7.379, 1.394, 20.575], [4.963, 0.862, 21.003], [4.894, 5.869, 18.885], [0.986, 1.1, 24.575], [8.672, 1.095, 24.617], [3.82, 3.621, 17.0], [8.999, 6.348, 22.806], [3.428, 4.6, 24.613], [8.852, 9.907, 19.532], [6.625, 4.574, 17.215], [0.235, 6.828, 16.171], [6.212, 0.509, 11.553], [4.451, 2.64, 14.57], [5.979, 4.154, 14.926], [2.198, 4.942, 20.37], [9.021, 2.61, 18.517], [3.616, 2.822, 19.608], [4.687, 6.887, 13.185], [0.969, 5.044, 12.451], [7.612, 0.762, 17.295], [8.09, 3.748, 13.992], [6.462, 9.406, 18.648], [4.372, 8.07, 17.855], [10.248, 8.094, 20.906], [9.534, 2.455, 12.549], [7.98, 6.51, 10.078], [2.262, 9.254, 12.426], [1.404, 9.085, 15.959]]}, "structure_after_r2SCAN": {"cell_angstrom": [10.5, 10.5, 30.0], "elements": "Si Si Si O O Si O Si O O O O O Si O Si O Si O O O Si O O Si O O O O O Si Si Si O Si Si O Si O O O O Si O Si O O O O O Si Si O O O Si Si O O O Si O O Si O O O O O O O O Hf O O O Hf O O O O O O O O O O O Hf Hf O O O O Hf O Hf Hf Hf Hf Hf O O O O Hf O Hf O Hf Hf O O O O Hf O O Hf O Hf Hf Hf O O Hf Hf O Hf Hf O O O O Hf O O O O O O O O O Sr Ac Ac Ac O O O O O O Ac Ac O Ac O O O Sr O", "tags": "1000001001111010101000100000111111001100000110100011111111101111011010001222122122122221111112211121212112121222112111222112211122122121112212211111111111111111111", "positions_angstrom": [[4.623, 5.643, 12.022], [4.351, 6.326, 8.965], [2.448, 8.462, 8.116], [2.838, 4.144, 6.276], [7.627, 9.33, 5.418], [5.653, 1.527, 7.865], [4.914, 0.932, 9.16], [7.677, 0.293, 6.112], [6.146, 0.677, 6.546], [6.296, 8.11, 14.816], [7.646, 5.765, 15.249], [4.098, 6.266, 10.589], [5.247, 6.4, 16.412], [7.079, 5.138, 6.218], [6.689, 7.733, 12.244], [1.261, 4.443, 6.526], [2.313, 1.865, 8.85], [0.442, 7.311, 6.466], [9.19, -0.109, 16.235], [1.574, 8.473, 6.732], [0.241, 3.421, 5.724], [9.214, 2.897, 6.041], [8.843, 5.974, 12.413], [8.537, 1.519, 5.382], [8.112, 7.9, 6.048], [5.745, 7.101, 8.806], [7.882, 7.853, 7.669], [10.353, 6.924, 7.917], [0.196, 2.768, 10.151], [0.263, 0.412, 11.408], [0.043, 7.632, 9.404], [9.369, 10.218, 10.794], [7.44, 6.404, 11.705], [-0.008, 6.4, 10.415], [7.291, 6.694, 8.658], [4.309, 4.074, 6.954], [0.996, 0.599, 16.689], [6.682, 6.88, 15.904], [3.362, 9.729, 8.464], [4.557, 2.524, 7.267], [8.149, 4.062, 5.657], [8.451, 0.153, 7.53], [8.473, 1.536, 8.399], [9.648, 8.921, 9.822], [3.281, 0.612, 9.393], [7.405, 5.312, 7.81], [1.527, 8.304, 9.436], [3.285, 7.091, 8.03], [7.002, 2.208, 8.468], [9.685, 7.836, 5.614], [0.085, 9.688, 16.776], [5.531, 8.015, 13.403], [4.715, 9.328, 13.019], [3.586, 4.439, 12.454], [8.275, 9.923, 11.864], [-0.054, 6.364, 12.046], [0.143, 2.074, 11.66], [8.791, 0.966, 9.858], [0.477, 7.678, 12.704], [4.376, 4.826, 8.389], [2.08, 4.117, 11.87], [6.235, 5.25, 11.86], [2.349, 4.128, 10.278], [1.446, 3.251, 9.259], [0.984, 4.418, 8.145], [3.221, 0.277, 10.929], [1.372, 5.667, 18.072], [9.368, 2.627, 7.639], [4.109, 0.464, 15.974], [7.318, 6.586, 5.484], [1.026, 5.926, 5.888], [5.529, 4.662, 6.029], [7.713, 7.062, 19.08], [2.542, 5.59, 22.615], [5.029, 0.344, 24.374], [2.542, 9.09, 22.617], [4.564, 1.966, 20.229], [5.071, 5.59, 22.417], [-0.176, 5.586, 22.438], [3.823, 3.849, 20.819], [5.028, 3.842, 24.372], [2.229, 0.336, 24.435], [6.323, 7.147, 20.603], [7.469, 7.338, 24.438], [-0.217, 3.837, 24.394], [5.029, 7.347, 24.367], [7.798, 2.083, 22.623], [9.062, 0.615, 20.804], [2.397, 9.202, 20.273], [-0.752, 9.26, 20.198], [0.989, 7.727, 20.172], [0.955, 0.08, 20.508], [0.05, 2.469, 18.496], [5.071, 9.097, 22.413], [1.08, 5.587, 24.018], [1.627, 2.598, 12.322], [0.138, 5.893, 20.137], [0.505, 2.142, 20.357], [8.916, 0.335, 22.918], [9.478, 1.946, 16.818], [6.322, 9.088, 24.002], [7.549, 1.972, 15.9], [-0.175, 9.088, 22.437], [4.85, 1.619, 18.277], [-0.777, 3.633, 15.803], [1.08, 2.086, 24.018], [7.626, 7.612, 17.038], [8.913, 3.835, 22.92], [6.613, 5.48, 18.751], [6.321, 5.588, 24.005], [1.08, 9.087, 24.018], [7.798, 9.086, 22.621], [9.106, 3.513, 20.788], [6.16, 3.394, 20.138], [5.073, 2.086, 22.415], [2.942, 0.988, 17.479], [9.341, 5.921, 18.638], [-0.296, 9.304, 18.323], [6.321, 2.084, 24.004], [2.229, 7.337, 24.434], [3.66, 3.84, 22.898], [2.377, 4.007, 18.602], [5.297, 5.318, 20.254], [-0.174, 2.082, 22.436], [2.544, 2.089, 22.619], [7.737, 2.114, 20.192], [5.746, 9.122, 20.365], [3.757, 7.667, 20.653], [3.659, 7.341, 22.896], [3.661, 0.34, 22.898], [5.842, 1.874, 12.915], [-0.216, 7.339, 24.395], [7.467, 3.834, 24.436], [2.678, 9.605, 18.372], [8.914, 7.338, 22.92], [6.275, 0.67, 20.422], [3.84, 0.089, 20.818], [3.993, 5.192, 18.66], [-0.215, 0.339, 24.395], [7.471, 0.334, 24.436], [2.782, 2.985, 16.885], [7.799, 5.587, 22.626], [2.228, 3.839, 24.433], [7.72, 9.123, 19.505], [5.838, 3.807, 17.216], [-0.515, 6.038, 16.333], [6.078, 0.211, 11.499], [3.932, 2.282, 14.334], [5.384, 3.76, 14.918], [1.169, 4.146, 20.319], [8.028, 1.733, 18.318], [2.518, 2.021, 19.432], [4.497, 6.744, 13.198], [0.93, 5.095, 12.425], [6.662, -0.065, 17.084], [7.645, 3.395, 14.044], [5.252, 8.821, 18.501], [3.411, 7.381, 17.552], [9.066, 7.279, 20.758], [9.397, 2.483, 12.492], [7.852, 6.588, 10.142], [2.156, 9.291, 12.481], [0.729, 8.34, 16.117]]}, "run_times": ["melt and quench of 2 cells with the learned potential PET-MAD, 64 runs (163 atoms): 2,123 to 6,211 s each on 4 vCPUs (AMD EPYC, Intel Xeon).", "r²SCAN relaxation, 128 runs (163 atoms): 343 to 2,501 s each on 16 vCPUs (AMD EPYC, Intel Xeon).", "HSE06 single point, 4 runs (163 atoms): 776 to 2,224 s each on 16 vCPUs (AMD EPYC, Intel Xeon)."]}